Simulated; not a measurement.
{"material": "amorphous Ga₂Si₂O₇ on GaN", "family": "amorphous insulators on GaN and silicon carbide", "design": {"channel": "GaN", "host": "Ga", "guest": "Si", "share": 0.5, "nitrogen": 0}, "what": "one cell of amorphous Ga₂Si₂O₇", "formula": "Ga22O77Si22", "method": "Quenched from the melt with the learned potential PET-MAD, which also gave the vibrations, and relaxed with its cell in r²SCAN (our DFT code). The gap with vibrations is from one snapshot, so its difference from the gap at rest is noisy. A gap is at Γ. It passes over one filled level for every 20 anions, and up to as many empty ones that are spread over fewer than ten atoms. The optical permittivity is from r²SCAN in VASP.", "check_against_measurements": {"summary": "Barriers for holes were compared with 18 photoemission values from three groups, mostly of simple oxides on GaN. A change of insulator within one group's values was 0.63 eV off, against 1.03 eV for predicting no change, but among the metal oxides alone it was hardly better than predicting no change. Barriers for electrons failed the same check (1.6 eV off, no better than no change), and oxynitrides, the interface's own dipole and the other properties are unchecked.", "properties": {"barrier for holes": {"bar": "missed, with an error in a change of 0.63 eV, where 0.5 was allowed and predicting no change gives 1.03", "least_change_taken_as_resolved": "0.65 eV"}}, "failed": {"barrier for electrons": "an error in a change of 1.63 eV, against a bar of 0.50 and 1.60 for predicting no change"}}, "known_limit": "Against 12 measured cases on GaN and SiC, ten of this method's conduction edges were within about 0.8 eV, as often high as low. MgO's was about 3 eV too low, and that of an oxide of Al and Ti 1.5 eV too high. So a change in the barrier for electrons between insulators was no better than predicting none.", "caveats": ["By our own rule, a cell is partly crystallised if its cations' strongest Bragg peak is over half a perfect crystal's. Glassy ones have 0.15 to 0.4 of it, and some lie between.", "The hybrid's gaps of these glasses can miss those of real films by about 2 eV either way. Silica's is 9.9 eV against a measured 8.9 (Afanas'ev and Stesmans, 2000), and MgO's barriers on GaN are 2.3 eV for holes and 0.1 for electrons, against a measured 1.2 and 2.8 (Supardan and colleagues, 2019)."], "quench_ps": 14.4, "partly_crystallised": false, "density_g_cm3": 3.261, "optical_permittivity_zz": 2.529, "gap_ev": {"r2scan": 3.544, "hse06": 4.736, "dielectric_dependent_pbe0": 7.005, "dielectric_dependent_pbe0_with_vibrations": 6.545}, "cations": {"Ga": {"anions_around": 4.136, "median_bond_angstrom": 1.873}, "Si": {"anions_around": 4.0, "median_bond_angstrom": 1.618}}, "largest_force_left_ev_angstrom": 0.053, "structure_from_learned_potential": {"lattice_angstrom": [[12.028, 0.0, 0.0], [0.0, 12.028, 0.0], [0.0, 0.0, 12.028]], "sites_fractional": [["O", 0.1867, 0.2767, 0.3226], ["O", 0.3012, 0.8842, 0.8908], ["O", 0.4412, 0.3413, 0.1404], ["O", 0.561, 0.5275, 0.6743], ["Ga", 0.4075, 0.2079, 0.0943], ["O", 0.1515, 0.5607, 0.9568], ["Ga", 0.3316, 0.2973, 0.8588], ["O", 0.0322, 0.1766, 0.8068], ["Ga", 0.6825, 0.4365, 0.7469], ["O", 0.2676, 0.146, 0.1468], ["O", 0.4048, 0.1906, 0.9411], ["O", 0.9657, 0.5627, 0.8408], ["Si", 0.9702, 0.8183, 0.9367], ["O", 0.1914, 0.0706, 0.9075], ["Ga", 0.6835, 0.2918, 0.3098], ["O", 0.844, 0.7437, 0.4089], ["Ga", 0.375, 0.6792, 0.4431], ["Ga", 0.6829, 0.1118, 0.1149], ["Ga", 0.614, 0.8252, 0.046], ["Ga", 0.9293, 0.8547, 0.4618], ["Si", 0.8265, 0.0081, 0.9765], ["O", 0.9691, 0.0182, 0.4474], ["Si", 0.9128, 0.13, 0.7716], ["Si", 0.931, 0.3979, 0.3811], ["O", 0.0237, 0.3329, 0.4539], ["Ga", 0.8837, 0.2195, 0.1789], ["Si", 0.4683, 0.8731, 0.2658], ["O", 0.8739, 0.4921, 0.4541], ["Ga", 0.2905, 0.223, 0.6028], ["O", 0.0113, 0.3021, 0.1306], ["O", 0.6226, 0.1575, 0.3465], ["Si", 0.4491, 0.8268, 0.615], ["O", 0.9641, 0.5036, 0.0576], ["O", 0.995, 0.708, 0.0065], ["O", 0.6263, 0.704, 0.9623], ["O", 0.0021, 0.1265, 0.2229], ["Si", 0.153, 0.1188, 0.7884], ["Ga", 0.1795, 0.7561, 0.5743], ["O", 0.4283, 0.1796, 0.5858], ["O", 0.7044, 0.5992, 0.5307], ["O", 0.5111, 0.9193, 0.9453], ["O", 0.4463, 0.8123, 0.7493], ["Si", 0.029, 0.4369, 0.1526], ["Si", 0.1967, 0.9421, 0.95], ["O", 0.6399, 0.6123, 0.309], ["O", 0.4653, 0.5576, 0.4451], ["O", 0.8178, 0.2232, 0.7776], ["O", 0.1601, 0.1665, 0.5215], ["O", 0.3454, 0.5237, 0.0534], ["O", 0.7459, 0.7821, 0.1727], ["O", 0.4451, 0.0296, 0.7882], ["Ga", 0.784, 0.0132, 0.5938], ["Si", 0.4243, 0.9031, 0.8431], ["O", 0.6852, 0.7138, 0.713], ["O", 0.8473, 0.873, 0.6033], ["O", 0.6666, 0.0933, 0.6725], ["O", 0.5077, 0.9392, 0.5768], ["O", 0.1486, 0.0252, 0.6933], ["O", 0.4733, 0.5784, 0.8583], ["O", 0.7313, 0.2518, 0.1654], ["Si", 0.6643, 0.0307, 0.3486], ["Si", 0.5885, 0.5791, 0.9353], ["O", 0.3838, 0.9732, 0.2236], ["O", 0.619, 0.3002, 0.7409], ["Si", 0.5447, 0.5241, 0.3417], ["O", 0.5598, 0.507, 0.0467], ["Ga", 0.0355, 0.5899, 0.7096], ["O", 0.7402, 0.0023, 0.4529], ["O", 0.2457, 0.3537, 0.5222], ["O", 0.2431, 0.2166, 0.7527], ["O", 0.6513, 0.1363, 0.8887], ["O", 0.4032, 0.7865, 0.3423], ["O", 0.344, 0.5661, 0.6673], ["O", 0.7066, 0.9606, 0.0199], ["O", 0.6033, 0.4038, 0.3588], ["O", 0.8886, 0.8013, 0.8351], ["Ga", 0.83, 0.7569, 0.7042], ["Si", 0.6864, 0.1922, 0.7721], ["Ga", 0.0334, 0.0051, 0.3097], ["Si", 0.0174, 0.5825, 0.96], ["O", 0.5328, 0.1106, 0.0891], ["O", 0.1619, 0.4488, 0.142], ["O", 0.5176, 0.816, 0.1576], ["Ga", 0.7428, 0.7118, 0.3082], ["Si", 0.8212, 0.5409, 0.5667], ["O", 0.9079, 0.9084, 0.0288], ["Ga", 0.5047, 0.0697, 0.6465], ["O", 0.2376, 0.3541, 0.9606], ["O", 0.0994, 0.4759, 0.6392], ["Ga", 0.8404, 0.8956, 0.1841], ["O", 0.7983, 0.4432, 0.6535], ["O", 0.8682, 0.0284, 0.8515], ["O", 0.9855, 0.4634, 0.2758], ["Ga", 0.068, 0.0236, 0.5652], ["Si", 0.2624, 0.0103, 0.1894], ["O", 0.2105, 0.9435, 0.084], ["Ga", 0.2318, 0.5086, 0.5813], ["O", 0.4567, 0.5277, 0.2393], ["O", 0.4063, 0.3857, 0.7664], ["Si", 0.4523, 0.4736, 0.1188], ["O", 0.0813, 0.8631, 0.5166], ["O", 0.5225, 0.7234, 0.567], ["O", 0.9007, 0.6367, 0.6276], ["O", 0.5677, 0.939, 0.3331], ["Si", 0.4375, 0.5143, 0.7455], ["O", 0.9172, 0.0816, 0.6453], ["O", 0.7471, 0.021, 0.2335], ["O", 0.2296, 0.6315, 0.4816], ["Ga", 0.1308, 0.214, 0.2004], ["O", 0.0848, 0.8821, 0.9106], ["Si", 0.1483, 0.2848, 0.4494], ["Ga", 0.5178, 0.0804, 0.9309], ["O", 0.3286, 0.8042, 0.5595], ["O", 0.1816, 0.0124, 0.2944], ["O", 0.959, 0.8815, 0.2718], ["Si", 0.2272, 0.472, 0.0237], ["O", 0.8379, 0.1187, 0.052], ["O", 0.6864, 0.5106, 0.8743], ["O", 0.8454, 0.3044, 0.3296], ["O", 0.1192, 0.7138, 0.7022], ["Si", 0.6171, 0.6447, 0.6215]]}, "structure_after_r2scan": {"lattice_angstrom": [[11.695, -0.262, 0.181], [-0.262, 11.886, -0.165], [0.181, -0.165, 12.408]], "sites_fractional": [["O", 0.1947, 0.2765, 0.3372], ["O", 0.285, 0.8762, 0.8751], ["O", 0.4303, 0.3711, 0.1327], ["O", 0.5679, 0.5284, 0.6644], ["Ga", 0.4036, 0.2326, 0.0891], ["O", 0.1503, 0.5857, 0.9835], ["Ga", 0.3282, 0.3144, 0.8603], ["O", 0.0294, 0.1592, 0.8161], ["Ga", 0.6906, 0.4453, 0.7401], ["O", 0.2762, 0.1562, 0.1502], ["O", 0.4019, 0.2125, 0.9393], ["O", 0.9753, 0.5438, 0.8556], ["Si", 0.9549, 0.8063, 0.9442], ["O", 0.1945, 0.0675, 0.9077], ["Ga", 0.6814, 0.2847, 0.3109], ["O", 0.8858, 0.7414, 0.3901], ["Ga", 0.3682, 0.67, 0.4305], ["Ga", 0.6532, 0.1028, 0.1471], ["Ga", 0.5794, 0.8499, 0.0219], ["Ga", 0.9417, 0.8367, 0.4871], ["Si", 0.8148, 0.0061, 0.9741], ["O", 0.9747, 0.9921, 0.4496], ["Si", 0.9079, 0.117, 0.7727], ["Si", 0.9247, 0.3904, 0.3947], ["O", 0.0185, 0.3236, 0.4603], ["Ga", 0.8968, 0.1972, 0.1526], ["Si", 0.4556, 0.8688, 0.2656], ["O", 0.9081, 0.5084, 0.4603], ["Ga", 0.2896, 0.23, 0.6128], ["O", 0.0366, 0.2837, 0.1264], ["O", 0.6108, 0.1356, 0.3081], ["Si", 0.4598, 0.8254, 0.6058], ["O", 0.9653, 0.4831, 0.067], ["O", 0.9612, 0.6952, 0.0133], ["O", 0.6216, 0.7267, 0.9513], ["O", 0.9763, 0.1468, 0.2654], ["Si", 0.1557, 0.1125, 0.7934], ["Ga", 0.1888, 0.7507, 0.5858], ["O", 0.4248, 0.1779, 0.5818], ["O", 0.7302, 0.615, 0.5395], ["O", 0.4915, 0.9336, 0.9308], ["O", 0.4434, 0.8182, 0.7364], ["Si", 0.0348, 0.4206, 0.1571], ["Si", 0.1962, 0.9409, 0.9543], ["O", 0.6842, 0.5566, 0.3423], ["O", 0.4622, 0.5524, 0.4268], ["O", 0.8254, 0.221, 0.7729], ["O", 0.1565, 0.1627, 0.5284], ["O", 0.3518, 0.5631, 0.0702], ["O", 0.7407, 0.7456, 0.1977], ["O", 0.4319, 0.0388, 0.7798], ["Ga", 0.78, 0.013, 0.5841], ["Si", 0.4097, 0.9104, 0.8264], ["O", 0.6811, 0.7226, 0.7198], ["O", 0.8308, 0.8671, 0.5986], ["O", 0.6672, 0.0992, 0.6662], ["O", 0.5218, 0.9422, 0.5746], ["O", 0.1565, 0.0236, 0.6943], ["O", 0.4742, 0.5873, 0.8445], ["O", 0.7465, 0.2359, 0.1703], ["Si", 0.6592, 0.0145, 0.3445], ["Si", 0.5911, 0.5968, 0.9181], ["O", 0.3714, 0.9746, 0.2481], ["O", 0.6241, 0.3066, 0.7398], ["Si", 0.5523, 0.5091, 0.3338], ["O", 0.5632, 0.5192, 0.0218], ["Ga", 0.0428, 0.5911, 0.7307], ["O", 0.7339, 0.0228, 0.4489], ["O", 0.2441, 0.3535, 0.5326], ["O", 0.2408, 0.2221, 0.76], ["O", 0.6451, 0.1424, 0.8768], ["O", 0.3863, 0.767, 0.322], ["O", 0.3493, 0.5702, 0.6593], ["O", 0.684, 0.9875, 0.0257], ["O", 0.5635, 0.3732, 0.3303], ["O", 0.9141, 0.7906, 0.8246], ["Ga", 0.8315, 0.7621, 0.709], ["Si", 0.6886, 0.1971, 0.7661], ["Ga", 0.0059, 0.0026, 0.305], ["Si", 0.0112, 0.5738, 0.9757], ["O", 0.5169, 0.1254, 0.0831], ["O", 0.1674, 0.4621, 0.1519], ["O", 0.5104, 0.8404, 0.1493], ["Ga", 0.7677, 0.6799, 0.3209], ["Si", 0.8442, 0.5485, 0.5697], ["O", 0.8588, 0.8824, 0.0134], ["Ga", 0.5024, 0.0745, 0.6434], ["O", 0.248, 0.3884, 0.9621], ["O", 0.0937, 0.4737, 0.6524], ["Ga", 0.8278, 0.8675, 0.1763], ["O", 0.8092, 0.4465, 0.6461], ["O", 0.8442, 0.0168, 0.8457], ["O", 0.9749, 0.4284, 0.2755], ["Ga", 0.0729, 0.0223, 0.5699], ["Si", 0.2673, 0.0203, 0.1856], ["O", 0.2409, 0.9481, 0.0764], ["Ga", 0.2271, 0.5071, 0.5869], ["O", 0.5035, 0.5574, 0.2237], ["O", 0.4035, 0.3887, 0.7542], ["Si", 0.4634, 0.5014, 0.1122], ["O", 0.0878, 0.8567, 0.5428], ["O", 0.5374, 0.7232, 0.5611], ["O", 0.9183, 0.647, 0.6391], ["O", 0.5574, 0.919, 0.3445], ["Si", 0.4398, 0.519, 0.7345], ["O", 0.9204, 0.0699, 0.6469], ["O", 0.7395, 0.9945, 0.2306], ["O", 0.2227, 0.624, 0.4867], ["Ga", 0.1313, 0.2, 0.2267], ["O", 0.0721, 0.8817, 0.9489], ["Si", 0.1466, 0.2807, 0.4587], ["Ga", 0.5072, 0.0981, 0.9274], ["O", 0.3398, 0.7998, 0.546], ["O", 0.1594, 0.0388, 0.2685], ["O", 0.9709, 0.894, 0.2114], ["Si", 0.2335, 0.4995, 0.038], ["O", 0.8819, 0.1051, 0.0361], ["O", 0.6958, 0.5366, 0.8559], ["O", 0.8104, 0.3128, 0.384], ["O", 0.1449, 0.7087, 0.717], ["Si", 0.6278, 0.6504, 0.621]]}, "run_times": ["r²SCAN and HSE06 on the channel's crystal in our DFT code (4 atoms): 11 s on 16 vCPUs (Intel Xeon).", "melt, quench and vibrations of the glass with PET-MAD, 6 runs (121 atoms): 2,472 to 2,570 s each on 4 vCPUs (AMD EPYC).", "r²SCAN relaxation of the glass in our DFT code, 6 runs (121 atoms): 271 to 536 s each on 16 vCPUs (AMD EPYC, Intel Xeon).", "levels of the glass in our DFT code, once with HSE06 and twice with dielectric-dependent PBE0, 6 runs (121 atoms): 306 to 722 s each on 16 vCPUs (AMD EPYC).", "melt and quench of the insulator on the channel with PET-MAD, 10 runs (298 atoms): 1,031 to 2,038 s each on 16 vCPUs (AMD EPYC, Intel Xeon).", "r²SCAN relaxation of the stack in our DFT code, 10 runs (388 atoms): 245 to 901 s each on 16 vCPUs (AMD EPYC, Intel Xeon)."]}